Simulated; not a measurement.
{"material": "amorphous Ti₅₉Ta₄₁ oxide", "family": "optical oxide films and glasses", "design": {"base": "Ti", "second": "Ta", "second_percent": 41, "third": null, "third_percent": 0, "fourth": null, "fourth_percent": 0}, "nominal_atomic_percent": {"O": 68.8, "Ta": 12.79, "Ti": 18.41}, "method": "One cell of this glass, which learned potentials quenched from the melt and DFT then relaxed. One cell's values scatter about the glass's. Springs kept the hot anions from pairing. So fast a quench leaves more disorder than a real glass has, and the composition may really crystallise or unmix. VASP then calculated the cells in r²SCAN+rVV10 at one k-point, without spin. A cell counts as relaxed if no force is over 0.15 eV/Å. A learned potential proposes how the ions follow a strain or a field, and directions in which it slides are pinned. That can leave one cell's modulus a fifth too high. The moduli are Voigt's averages, an upper bound. Neighbours are counted within 1.32 times the cation's usual distance to its three nearest anions, and their means are over the cations. The mean bond length averages each kind of bond's median. The formation energy is from the elements' crystals and molecules, whose runs had their own cutoff and k-meshes, with no correction. The electrons' responses are plain r²SCAN's. The spectrum is of independent electrons on a finer mesh, with the empty bands raised by HSE06's shift. Tauc's line is fitted where α is 30,000 to 200,000 per cm, and no gap is given where it ends well below the cells' lowest transitions. The index is at 633 nm, from ε∞ in a finite field, with that spectrum's dispersion.", "check_against_measurements": {"summary": "Against measurements on dense films and bulk glasses of oxides and oxynitrides, this method's mean error, and its root-mean-square error in a change, were: density 1% low and 5% (45 cases); Young's modulus 18% low and 21% (29 cases); index 1% high and 3% (34 cases); dielectric constant κ 3% low and 37% (76 cases); Tauc gap 13% low and 23% (31 cases, and 1 with no value). Over amorphous materials of all sorts, they were 1% high and 2% for 50 bond lengths, and 1% high and 13% for 53 coordination numbers. No formation energy or thermal conductivity was compared.", "properties": {"density": {"bar": "met", "least_change_taken_as_resolved": "12%"}, "Young's modulus": {"bar": "missed, with an error in a change of 21% (23% among films), against a bar of 11% and 64% for predicting no change", "least_change_taken_as_resolved": "26%"}, "refractive index": {"bar": "missed, with an error in a change of 4.1% among films, against a bar of 3.5% and 19% for predicting no change", "least_change_taken_as_resolved": "7%"}, "dielectric constant κ": {"bar": "missed, with an error in a change of 37% (45% among films), against a bar of 15% and 90% for predicting no change", "least_change_taken_as_resolved": "57%"}, "Tauc gap": {"bar": "missed, with an error in a change of 23%, against a bar of 9% and 39% for predicting no change", "least_change_taken_as_resolved": "26%"}, "mean bond length": {"bar": "missed, with an error in a change of 2.7% among films, against a bar of 2% and 22% for predicting no change", "least_change_taken_as_resolved": "4%"}, "mean coordination number": {"bar": "missed, with an error in a change of 13% (15% among films), against a bar of 10% and 69% for predicting no change", "least_change_taken_as_resolved": "17%"}}}, "atoms_in_the_cell": {"O": 66, "Ta": 12, "Ti": 18}, "density_g_per_cm3": 5.431, "youngs_modulus_gpa": 104.039, "mean_coordination": 5.4, "mean_bond_length_angstrom": 1.916, "formation_energy_ev_per_atom": -3.149, "bulk_modulus_gpa": 95.292, "shear_modulus_gpa": 39.468, "failures": [], "structure_from_the_learned_potential": {"cubic_cell_side_angstrom": 10.812, "positions_angstrom": {"O": [[6.255, 8.426, 1.473], [8.969, 3.071, 1.7], [2.109, 2.58, 3.195], [7.935, 4.734, 3.457], [10.549, 9.829, 8.558], [4.733, 6.037, 1.039], [10.012, 9.991, 4.88], [0.041, 7.372, 9.87], [0.222, 9.266, 2.446], [2.49, 8.886, 5.869], [7.829, 9.786, 9.075], [10.278, 0.769, 1.385], [5.088, 5.669, 9.211], [8.46, 6.338, 1.139], [6.901, 4.411, 0.476], [9.727, 3.127, 7.706], [8.163, 6.976, 9.293], [10.49, 6.615, 4.63], [8.155, 1.605, 10.294], [1.499, 3.863, 8.815], [4.362, 3.362, 2.099], [5.226, 4.469, 4.331], [8.413, 7.462, 3.337], [4.103, 3.248, 7.727], [1.165, 9.859, 0.087], [10.516, 4.445, 3.466], [10.638, 1.679, 3.937], [6.25, 3.762, 6.606], [3.384, 9.567, 2.067], [8.348, 1.269, 3.531], [4.429, 8.464, 10.405], [2.075, 7.482, 3.563], [2.02, 0.012, 4.245], [4.635, 8.906, 4.326], [2.242, 7.324, 0.664], [9.304, 8.741, 0.356], [3.489, 2.475, 5.139], [8.609, 0.844, 6.99], [8.273, 9.883, 2.546], [1.136, 3.028, 6.166], [0.593, 0.664, 6.599], [7.535, 4.147, 8.719], [8.315, 3.225, 5.35], [5.075, 3.062, 9.96], [3.102, 4.395, 10.761], [2.386, 4.946, 2.46], [10.791, 1.476, 9.526], [6.399, 1.659, 7.903], [0.069, 6.617, 1.971], [8.318, 5.692, 6.279], [9.969, 4.802, 10.003], [5.741, 0.088, 2.392], [7.1, 9.727, 5.069], [2.443, 5.081, 4.893], [6.052, 1.482, 4.966], [6.302, 6.68, 5.171], [5.118, 8.573, 7.113], [9.296, 8.418, 7.021], [0.132, 6.018, 7.415], [5.518, 0.133, 10.468], [2.53, 9.645, 8.637], [4.143, 0.389, 6.778], [2.241, 1.472, 8.539], [2.422, 6.402, 9.01], [0.54, 3.239, 0.794], [2.848, 1.865, 0.181]], "Ta": [[2.27, 3.25, 1.357], [6.942, 4.893, 5.093], [1.484, 1.736, 4.846], [0.585, 8.142, 0.819], [9.871, 10.343, 6.713], [8.23, 5.309, 10.203], [2.813, 9.107, 3.936], [6.973, 0.588, 9.385], [3.753, 6.741, 10.389], [9.915, 10.665, 3.052], [4.898, 2.006, 6.342], [4.966, 9.728, 1.084]], "Ti": [[3.554, 4.008, 3.866], [3.124, 2.862, 9.399], [8.129, 2.756, 7.092], [9.232, 8.478, 9.312], [1.203, 10.732, 9.365], [8.018, 8.171, 1.719], [9.188, 3.11, 3.449], [9.358, 5.986, 2.843], [5.654, 4.126, 8.531], [1.288, 5.8, 3.722], [5.934, 8.413, 5.498], [9.911, 2.108, 0.32], [0.762, 5.693, 9.014], [3.518, 9.488, 7.189], [9.737, 6.743, 6.26], [5.11, 4.27, 0.71], [0.645, 2.496, 7.874], [6.875, 0.264, 3.816]]}}, "structure_relaxed_by_dft": {"cubic_cell_side_angstrom": 10.773, "positions_angstrom": {"O": [[6.266, 8.442, 1.415], [8.905, 3.059, 1.667], [2.076, 2.542, 3.177], [7.885, 4.701, 3.416], [10.577, 9.784, 8.543], [4.734, 5.983, 1.068], [9.89, 10.002, 4.933], [0.082, 7.333, 9.863], [0.301, 9.244, 2.518], [2.474, 8.837, 5.829], [7.874, 9.649, 9.092], [10.178, 0.731, 1.371], [5.087, 5.676, 9.173], [8.438, 6.293, 1.131], [6.877, 4.344, 0.482], [9.661, 3.122, 7.691], [8.165, 6.899, 9.244], [10.504, 6.604, 4.625], [8.133, 1.612, 10.175], [1.48, 3.837, 8.811], [4.325, 3.267, 2.08], [5.192, 4.423, 4.273], [8.396, 7.414, 3.339], [4.05, 3.278, 7.668], [1.213, 9.826, 0.128], [10.457, 4.421, 3.459], [10.569, 1.688, 3.906], [6.196, 3.81, 6.561], [3.415, 9.592, 2.039], [8.295, 1.271, 3.517], [4.418, 8.43, 10.36], [2.178, 7.435, 3.518], [1.944, 0.018, 4.253], [4.646, 9.029, 4.321], [2.251, 7.284, 0.682], [9.329, 8.678, 0.404], [3.413, 2.46, 5.131], [8.463, 0.789, 7.266], [8.262, 9.834, 2.588], [1.075, 3.083, 6.144], [0.492, 0.725, 6.572], [7.494, 4.128, 8.673], [8.265, 3.193, 5.338], [5.031, 3.059, 9.907], [3.084, 4.36, 10.73], [2.365, 4.891, 2.438], [0.004, 1.471, 9.502], [6.295, 1.726, 7.831], [0.099, 6.587, 2.0], [8.283, 5.683, 6.228], [9.943, 4.725, 9.998], [5.775, 0.14, 2.3], [7.103, 9.726, 5.11], [2.432, 5.06, 4.872], [5.99, 1.494, 4.898], [6.25, 6.686, 5.079], [5.139, 8.555, 7.108], [9.295, 8.361, 7.054], [0.118, 5.962, 7.414], [5.589, 0.119, 10.29], [2.554, 9.645, 8.612], [4.129, 0.375, 6.725], [2.233, 1.48, 8.415], [2.43, 6.364, 8.979], [0.522, 3.203, 0.807], [2.793, 1.791, 0.122]], "Ta": [[2.259, 3.174, 1.339], [6.889, 4.906, 5.042], [1.447, 1.756, 4.862], [0.597, 8.136, 0.861], [9.782, 10.305, 6.782], [8.21, 5.252, 10.189], [2.809, 9.117, 3.881], [7.056, 0.556, 9.19], [3.747, 6.702, 10.382], [9.903, 10.639, 3.087], [4.868, 2.006, 6.307], [4.985, 9.753, 0.994]], "Ti": [[3.505, 3.977, 3.844], [3.1, 2.852, 9.327], [8.046, 2.806, 7.098], [9.247, 8.381, 9.263], [1.249, 10.732, 9.377], [8.016, 8.163, 1.719], [9.122, 3.088, 3.436], [9.32, 5.943, 2.819], [5.608, 4.13, 8.486], [1.297, 5.807, 3.683], [5.916, 8.422, 5.482], [9.845, 2.102, 0.327], [0.773, 5.667, 9.017], [3.511, 9.432, 7.147], [9.727, 6.704, 6.236], [5.094, 4.211, 0.731], [0.613, 2.496, 7.839], [6.831, 0.257, 3.789]]}}, "run_times": ["melt and quench on the learned potential PET-MAD-S 1.6 (with VASP's single points, to correct its pressure), 2 runs (96 to 103 atoms): 7,412 to 14,691 s each on 4 vCPUs (AMD EPYC).", "r²SCAN+rVV10 relaxation in VASP, 6 runs (96 to 103 atoms): 533 to 8,308 s each on 16 vCPUs (AMD EPYC, Intel Xeon).", "r²SCAN response to a field in VASP, 4 runs (96 to 103 atoms): 867 to 3,500 s each on 16 vCPUs (AMD EPYC, Intel Xeon).", "r²SCAN+rVV10 force constants in VASP, 4 runs (96 to 103 atoms): 612 to 958 s each on 16 vCPUs (AMD EPYC).", "r²SCAN+rVV10 elastic constants in VASP, 6 runs (96 to 103 atoms): 899 to 1,619 s each on 16 vCPUs (AMD EPYC, Intel Xeon).", "HSE06 levels in VASP, 4 runs (96 to 103 atoms): 180 to 322 s each on 16 vCPUs (AMD EPYC, Intel Xeon).", "r²SCAN optical spectrum in VASP, 4 runs (96 to 103 atoms): 924 to 1,248 s each on 16 vCPUs (AMD EPYC).", "melt and quench on the learned potential PET-MAD-S 1.6, 4 runs (96 atoms): 8,002 to 9,063 s each on 4 vCPUs (AMD EPYC)."]}